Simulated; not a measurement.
{"formula": "LaPt3Sn", "space_group": "I4mm", "property": "electric field gradients and quadrupole couplings", "method": {"name": "r²SCAN", "program": "dft", "known_error": "These runs use's own PAW data, which differ from the ground state's."}, "notes": ["The gradients are for atoms at rest. Vzz is the tensor's principal value of largest size. A coupling is the size of eQVzz/h, for the isotope's tabulated quadrupole moment Q (Stone, IAEA, INDC(NDS)-0833, 2021). A site's number counts its element's sites in the structure's order.", "Spin–orbit coupling is left out, which can move the gradients at and beside Pt and Sn. In our tests it moved some heavy elements' by next to nothing, and Bi's in Bi₂Se₃ by over half."], "caution": "Some of these results are doubtful; see the notes after them.", "structure": {"cell": {"a": 4.201, "c": 11.923}, "sites": [["La", "2a", 0, 0, 0], ["Pt", "2a", 0, 0, 0.4338], ["Pt", "4b", 0, 0.5, 0.284], ["Sn", "2a", 0, 0, 0.6503]], "relaxed_in": "r²SCAN", "starting_structure": "a guess, made by putting other elements into a known structure and scaling its cell"}, "values": {"sites": {"La": {"Vzz_1e21_V_per_m2": 7.73, "asymmetry": 0.0, "isotope": "139La", "quadrupole_coupling_size_MHz": 38.5, "highest_NQR_line_MHz": 8.26}, "Pt1": {"Vzz_1e21_V_per_m2": -16.9, "asymmetry": 0.0, "Vzz_axis": "along c (towards a neighbouring Sn)"}, "Pt2": {"Vzz_1e21_V_per_m2": -4.29, "asymmetry": 0.6, "Vzz_axis": "at right angles to c"}, "Sn": {"Vzz_1e21_V_per_m2": -12.9, "asymmetry": 0.0}}}, "ground_state": {"method": "r²SCAN", "program": "dft", "energy_above_hull_meV_per_atom": 85, "magnetic_order": "none"}, "notes_on_the_results": {"notes": ["By Löwdin's projections in the DFT code, Pt1's d orbitals hold 8.98 electrons, and dxy + dx²−y² − (dxz + dyz)/2 − dz² is +0.03, with z along the axis of Vzz; Pt2's d orbitals hold 9.06 electrons, and dxy + dx²−y² − (dxz + dyz)/2 − dz² is −0.01, with z along the axis of Vzz. These counts move charge from anions to cations, so they compare only between sites with like neighbours, and to about 0.03 electron. A positive imbalance makes Vzz more positive, but uneven p orbitals, which aren't counted, often outweigh it.", "The gradient at Pt1 and Pt2 is what is left of large parts that cancel.", "At La and Sn, a coarser mesh of k-points may change the gradient by up to a quarter, or by 0.04 × 10²¹ V/m² where it is small.", "We haven't compared a gradient at Pt1 and Pt2 with measurement, so the known error doesn't cover it.", "The remaining notes are on the crystal's structure and ground state.", "Another structure of this formula, one built by analogy with a form of LaPt₃Si, in space group P4mm, lies 40 meV per atom below the crystal."]}, "run_times": {"this_property": ["r²SCAN single point with electric field gradients (5 atoms, 4,000 k-points): 2.7 min on 4 vCPUs (Intel Xeon).", "r²SCAN single point with electric field gradients on a coarser k-mesh as a check (5 atoms, 1,944 k-points): 52 s on 4 vCPUs (Intel Xeon).", "r²SCAN single point (5 atoms, 864 k-points): 20 s on 4 vCPUs (AMD EPYC).", "Together these used 16 vCPU-minutes."]}}